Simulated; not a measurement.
{"step": "Sc(Cp)* + H* → Sc* + CpH*", "abbreviations": {"CpH": "cyclopentadiene, C5H6", "Cp": "cyclopentadienyl, C5H5"}, "face": "ScSi(010)", "about": "Part of a network of reactions for the thermal atomic layer deposition of ScSi on itself. The slab was cut from the crystal at rev-vdW-DF2's lattice (a = 3.975, b = 9.870, c = 3.658 Å), and is 7.6 Å thick, with its lowest 50% of atoms held and Sc and Si outermost. In rev-vdW-DF2 it had the lowest surface energy of 26 endings of 9 low-index faces that aren't polar, each in its smallest cell, at chemical potentials midway between those of the film's equilibria with its two neighbouring solids. In rev-vdW-DF2's tests of this slab with Cl, CO and an adatom, a finer k-mesh than the energies' moved an energy of adsorption by up to 0.01 eV (0.6%), a wider cell (where the site was the same) by 0.007 eV (0.3%), and more held layers by 0.02 eV (1.1%), where the percentages are of those energies' mean size. Its low work function can bring the program's warning of density in the vacuum, but 7.5 Å more vacuum moved the energies of HN(CH₃)₂, CH₃ and Br by at most 0.001 eV (0.1% of their binding).", "method": "Plane-wave PAW DFT in our DFT code. rev-vdW-DF2 made the structures and vibrations, from starts that learned potentials proposed, and r²SCAN+rVV10, optB88-vdW and RPBE are single points on those structures. optB88-vdW is close kin to rev-vdW-DF2, so their agreement shows little, and RPBE has no dispersion, so it binds large fragments too weakly. A star marks what is adsorbed. Each fragment is alone in its cell on a clean face, where a film that grows is crowded and rough. Energies are electronic, with no zero-point energy unless they say so. The slab is Sc32Si32, with its lowest 32 atoms held, in a cell of 1.16 nm² by 25 Å, with a dipole correction. Its k-mesh is 2×2 shifted for structures and 3×3 for energies, which are extrapolated from a Gaussian smearing of 0.2 eV. Each energy had a search for lower electronic states. rev-vdW-DF2's also tested for a magnet, and the other methods have spin only where it found one. Wavenumbers are with the slab held still, so by the reduced mass the stretch of a bond to one of its atoms is too low, by up to about half where that atom is much the lighter. Reactants and products are each at their lowest found, and apart, from runs that aren't among those timed here. Atoms count as bonded within 1.22 times the sum of their covalent radii plus 0.1 Å, and hollows of different stacking aren't told apart.", "search": "The learned potential PET-MAD began 32 scans, and refined the lowest, which it also tried at 24 other places. Another learned potential climbed from 32 copies of the lowest tops. DFT tried 2 of the lowest paths, and a lower one may exist. Moves between sites and conformers are taken to be faster than the step. One calculator jumped between all these structures, which is the likely cause of any warning on its trajectory's energy.", "known_errors": ["Against 15 barriers of small molecules on Ru, Rh, Ir and NiAl, derived from measurements (three are those of functionals that match molecular beams, one of them RPBE), the mean absolute error was 0.41 eV (46% of the mean size) in rev-vdW-DF2, 0.50 (55%) in r²SCAN+rVV10, 0.35 (39%) in optB88-vdW and 0.16 (18%) in RPBE. On average rev-vdW-DF2 put the 7 from the gas 0.56 eV (77%) too low, the 5 splittings on the surface 0.29 eV (31%) too low and the 3 recombinations 0.28 eV (22%) too high. In rev-vdW-DF2, 29 differences between them of over 0.2 eV (0.87 on average) were 58% off, and 86% had the right sign. So rev-vdW-DF2 missed our pass mark (0.2 eV and 25%, with differences under 50% off and 85% right in sign). RPBE met it. Trends between faces are barely tested. No measured case had a halogen, a precursor or a large ligand, or was on Mo or a silicide.", "In all 26 whole reactions that were checked against tabulated enthalpies (of metal halides, carbonyls and RuO₄), all four methods put the way from the gaseous precursor to the film too far uphill, by a mean 1.6 to 1.9 eV a molecule (47% to 57% of the mean size). Their spread doesn't show this error, and how it's shared among the steps is unknown.", "A random 162 steps were searched again on PET-MAD alone, about three times as hard and from another seed. In rev-vdW-DF2 its top was over 0.1 eV lower (about 14% of a typical barrier) in 24, and that much higher in 11. Only 10 of the lower ones were converged saddles that lead to the products, and those were at most 0.5 eV lower.", "As a test of the program alone, VASP made r²SCAN+rVV10 single points on the same structures for 1099 steps of smaller fragments without spin. Its barriers differed from our DFT code's by a mean 0.004 eV (0.6% of their mean size), and by at most 0.03."], "outcome": "The top is a saddle that was converged on DFT's forces, with a negative curvature along its mode. DFT relaxations from its two sides gave the structures before and after it. Those could stop at 0.05 eV/Å, so either may be a shelf and no true minimum. It's the highest point of a path of several stages, not all of which DFT followed.", "top_above_the_reactants_eV": {"rev-vdW-DF2": 2.13, "r²SCAN+rVV10": 2.32, "optB88-vdW": 2.14, "RPBE": 2.28, "range": "0.19 eV, 9% of their mean size (0.19 eV without RPBE)"}, "reaction_energy_eV": {"rev-vdW-DF2": 1.8, "r²SCAN+rVV10": 2.08, "optB88-vdW": 1.81, "RPBE": 2.03, "range": "0.28 eV, 15% of their mean size (0.28 eV without RPBE)", "signs": "agree"}, "rates": {"about": "By transition-state theory, at kT/h over the highest in free energy of the top and the two sides, with no tunnelling, diffusion or count of equivalent paths. Where two fragments meet, a constant is per site, and is to be multiplied by both coverages. The adsorbate's atoms vibrate harmonically on a rigid slab, with imaginary modes and those under 50 cm⁻¹ raised to that, which understates the entropy of what is loosely bound.", "°C": [200, 300, 400], "forward": {"rev-vdW-DF2_zero_point_change_to_the_top_eV": 0.04, "rev-vdW-DF2_prefactor_over_the_top_at_300_°C_per_s": "5.6e+12", "log10_rate_constant_per_s": {"rev-vdW-DF2": [-10.4, -6.4, -3.5], "r²SCAN+rVV10": [-12.4, -8.0, -4.9], "optB88-vdW": [-10.5, -6.4, -3.6], "RPBE": [-12.0, -7.7, -4.6], "range": [2.0, 1.6, 1.4], "range_without_RPBE": [2.0, 1.6, 1.4]}}, "backward": {"rev-vdW-DF2_zero_point_change_to_the_top_eV": -0.03, "rev-vdW-DF2_prefactor_over_the_top_at_300_°C_per_s": "2.4e+12", "log10_rate_constant_per_s": {"rev-vdW-DF2": [9.1, 9.7, 10.1], "r²SCAN+rVV10": [10.1, 10.5, 10.8], "optB88-vdW": [9.1, 9.7, 10.1], "RPBE": [10.0, 10.4, 10.7], "range": [1.0, 0.8, 0.7], "range_without_RPBE": [1.0, 0.8, 0.7]}}}, "in_rev-vdW-DF2": {"apart": {"Sc(Cp)*": "Sc to 4 Sc and 1 Si; C to 1 Sc (×2); H to 1 Sc (×2)", "H*": "H to 2 Sc", "Sc*": "Sc to 4 Sc and 1 Si", "CpH*": "C to 1 Sc (×3); C to 2 Sc"}, "along_the_path": {"before": {"eV_against_the_top_on_the_structures_mesh": -0.03, "parting_Sc1–C2_Å": 2.74, "forming_C2–H12_Å": 1.23, "bonded": "Sc to 4 Sc and 1 Si; C to 1 Sc (×2); C to 2 Sc; H to 1 Sc"}, "top": {"eV_against_the_top_on_the_structures_mesh": 0.0, "parting_Sc1–C2_Å": 2.96, "forming_C2–H12_Å": 1.17, "bonded": "Sc to 4 Sc and 1 Si; C to 2 Sc; C to 1 Sc (×2)"}, "after": {"eV_against_the_top_on_the_structures_mesh": -0.2, "parting_Sc1–C2_Å": 4.04, "forming_C2–H12_Å": 1.11, "bonded": "Sc to 4 Sc and 1 Si; C to 2 Sc (×2); C to 1 Sc (×2)"}}, "at_the_top": {"bonds_to_the_slab_Å": {"Sc1–Si(s)": [2.6], "Sc1–Sc(s)": [3.24, 3.3, 3.39, 3.45], "C4–Sc(s)": [2.46, 2.67], "C6–Sc(s)": [2.39], "C8–Sc(s)": [2.71]}, "own_bonds_Å": {"C2–C4": 1.52, "C4–C6": 1.46, "C6–C8": 1.42, "C2–C10": 1.49, "C8–C10": 1.4, "Sc1–H12": 2.24, "C2–H12": 1.17}, "bader_charge_e": -0.65, "bader_charges_e": {"Sc1": 0.4, "C2": -0.06, "C4": -0.33, "C6": -0.22, "C8": -0.1, "C10": -0.13}, "work_function_eV": {"clean": 2.93, "with_it": 3.24}, "d_band_centre_of_the_bonded_atoms_when_clean_eV": 1.38, "moment_of_the_cell_μB": 0.91, "largest_move_of_a_slab_atom_Å": 0.36, "wavenumbers_cm-1": "42i 49 72 93 123 131 195 223 275 436 555 564 645 705 791 795 848 885 931 983 1008 1038 1046 1060 1171 1219 1276 1376 1383 1414 2046 2574 2944 3080 3098 3117", "structure_Å": "Sc1 0.00 0.00 2.09; C2 -1.24 -2.64 2.56; H3 -0.83 -2.11 3.47; C4 -0.47 -3.88 2.15; H5 0.63 -3.91 2.29; C6 -1.26 -5.03 2.56; H7 -0.87 -6.03 2.74; C8 -2.56 -4.57 2.87; H9 -3.39 -5.21 3.16; C10 -2.62 -3.18 2.76; H11 -3.48 -2.56 3.03; H12 -1.25 -1.82 1.72; Si(s) 0.17 0.07 -0.50; Sc(s) -2.49 0.16 0.03; Sc(s) 2.81 0.08 0.10; Sc(s) 0.31 -2.66 0.15; Sc(s) -0.03 2.72 0.08; Sc(s) -1.95 -5.07 0.27"}}, "run_times": ["a search for a fragment's poses with the learned potential PET-MAD (75 atoms): 412 s on 16 vCPUs (AMD EPYC).", "a search for a step's saddles with the learned potential PET-MAD (76 atoms): 2,427 s on 16 vCPUs (Intel Xeon).", "rev-vdW-DF2 search for a saddle and its ends in our DFT code, with the learned potential PET-MAD choosing the steps (76 atoms): 6,166 s on 16 vCPUs (AMD EPYC).", "rev-vdW-DF2 relaxation of a slab in our DFT code (64 atoms): 66 s on 16 vCPUs (Intel Xeon).", "rev-vdW-DF2 single point on a slab in our DFT code, with a search for lower electronic states, 3 runs (64 to 76 atoms): 26 to 959 s each on 16 vCPUs (AMD EPYC, Intel Xeon).", "r²SCAN+rVV10 single point on a slab in our DFT code, with a search for lower electronic states, 2 runs (64 to 76 atoms): 99 to 402 s each on 16 vCPUs (AMD EPYC).", "optB88-vdW single point on a slab in our DFT code, with a search for lower electronic states, 2 runs (64 to 76 atoms): 34 to 576 s each on 16 vCPUs (AMD EPYC, Intel Xeon).", "RPBE single point on a slab in our DFT code, with a search for lower electronic states, 2 runs (64 to 76 atoms): 48 to 442 s each on 16 vCPUs (Intel Xeon).", "searches for saddles and their ends with a learned potential, and not DFT (76 atoms): 23 s on one shared H100.", "rev-vdW-DF2 force constants of an adsorbate by finite differences in our DFT code, 2 runs (76 atoms): 698 to 779 s each on 16 vCPUs (AMD EPYC)."]}